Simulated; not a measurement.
{"formula": "MgTe", "space_group": "F-43m", "property": "point defect", "of": {"defect": "F on Te's site"}, "method": {"name": "HSE06 supercell at one k-point, with the atoms held where r²SCAN+rVV10 left them after a search in PBEsol, and corrected for its size", "program": "VASP 6.6.1, with our DFT code for the band gap and the permittivities, and pydefect 0.10.1 for the correction", "known_error": "Twenty donors' levels were 0.13 eV from measured ones on average, but the eight deeper than 0.1 eV were 0.3 off and the worst 1.2."}, "notes": ["Charges from +1 to −3 were calculated, in a supercell of 54 atoms whose images lie 13.7 Å apart. There, at one mean-value k-point, away from Γ, VASP relaxed 18 defect structures with PBEsol, and then, with r²SCAN+rVV10, the best at each charge that the defect held. A relaxation stops, often at its first step in the second functional, once it is predicted to gain under 4 meV more in the first or 8 meV in the second, and that gain is counted. One that runs out of steps may have up to 50 meV left. The size correction (after Kumagai and Oba) uses a static permittivity of 7.2.", "Only the nearest neighbours are listed, so longer bonds may be left out.", "The remaining notes are on the crystal's structure and ground state.", "The gap in r²SCAN+rVV10 is typically 20 to 30% too narrow, by our tests.", "With spin–orbit coupling a gap in r²SCAN+rVV10 is usually too narrow, so it needn't be nearer the real one than the gap without."], "caution": "Some of these results are doubtful; see the notes after them.", "values": {"host_band_gap_eV": 3.33, "stable_charges": [1, -1], "further_charges_may_be_stable": true, "transition_levels": [{"charges": "+1/-1", "above_valence_band_eV": 2.45, "below_conduction_band_eV": 0.88}]}, "structure": {"cell": {"a": 6.441}, "sites": [["Mg", "4a", 0, 0, 0], ["Te", "4c", 0.25, 0.25, 0.25]], "relaxed_in": "r²SCAN+rVV10", "starting_structure": "a calculated one from the Open Quantum Materials Database"}, "ground_state": {"method": "r²SCAN+rVV10", "program": "our DFT code", "energy_above_hull_meV_per_atom": 0, "magnetic_order": "none"}, "notes_on_the_results": {"notes": ["VASP then ran HSE06 on four of the defect's structures and on the perfect cell, with the atoms held. Those are the states that were stable in r²SCAN or might become so, and the hybrid hasn't tested any other charge. The valence-band top is the perfect cell's highest level, moved by r²SCAN's step from its k-point to the true top, and the gap of 3.3 eV is HSE06's by our DFT code. These values leave out spin–orbit coupling, which narrows the ground state's gap by 0.26 eV.", "As the Fermi level rises through the gap, the defect's charge goes from +1 to −1. (+1/−1) lies 2.45 eV above the valence-band top and 0.88 eV below the conduction-band bottom. It takes more than one electron at once, but there the charge 0 lies 0.06 eV higher, so near that a negative U isn't shown.", "Counting from the valence-band top, the study from r²SCAN+rVV10's energies, in the same gap, has (+1/0) at 2.33 eV; (0/−1) at 2.39 eV.", "At a charge of +1, it has 2 Mg at 1.93 Å, where Te had 4 Mg at 2.79 Å (of which 2 Mg are now 4.23 to 4.27 Å away), and lies 1.1 Å off the site, and 2 Mg atoms have moved 0.7 to 0.8 Å away from the defect's site. At a charge of −1, it has 2 Mg at 1.90 Å, where Te had 4 Mg at 2.79 Å (of which 2 Mg are now 3.44 to 3.59 Å away), and lies 1.6 Å off the site, and 3 Mg atoms have moved 0.6 to 0.7 Å towards the defect's site.", "HSE06 often makes so wide a gap too narrow, by a few tenths of an eV or, in the widest, by over 2 eV, so levels may lie further from one edge or both than is given, and one just inside the true gap may be missed."]}, "run_times": {"this_property": ["Our DFT code, r²SCAN single point, 2 runs (2 atoms): 3 s (5×5×5 k-mesh) and 4 s (8×8×8 k-mesh) on 4 vCPUs (Intel Xeon).", "Our DFT code, r²SCAN single point with band energies, 3 runs (2 atoms): from 3 s (5×5×5 k-mesh, bands at 11 k-points) to 6 s (7×7×7 k-mesh, bands at 4 k-points) on 4 vCPUs, summing to 13 s.", "Our DFT code, HSE06 single point (2 atoms, 4×4×4 k-mesh): 6 s on 16 vCPUs (AMD EPYC).", "Our DFT code, r²SCAN DFPT Γ-point phonons, permittivity and Born charges with their ground state (2 atoms, 5×5×5 k-mesh, further k-points of its own for the field's response): 11 s on 4 vCPUs (AMD EPYC).", "pydefect, finite-size charge corrections, 22 runs: 2 to 3 s each on 4 vCPUs, summing to 48 s.", "Its runs, timed or not, include those on the perfect crystal, and the semilocal search for the defect's structures."]}}